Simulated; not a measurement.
{"film": "amorphous silicon oxycarbide with 9% C and no H", "gas": "NH₃", "method": "Plane-wave PAW DFT in VASP 6.6.1, at Γ, in fixed periodic cells with one neutral molecule or atom of the gas. The learned potential PET-MAD-S 1.6, with D3, proposed the sites and paths, and chose the optimiser's steps. Any structure here was then relaxed on r²SCAN+rVV10's own forces, with a cutoff of 400 eV and VASP's standard PAW datasets for most non-metals. Those settings also gave the vibrations, and leave multiple bonds such as N₂'s about 1% too long. Energies are single points at those structures, with more accurate datasets and a cutoff of 600 eV, in r²SCAN+rVV10, rev-vdW-DF2, PBE0-D3(BJ) and r²SCAN. The last lacks long-range dispersion, and any of them may prefer another site or path than the first's. Spin is assumed to be absent. Energies have no zero-point or thermal term, unless they say so.", "cells": "The film is modelled by 5 periodic cells, with no surface, which were chosen from 12 for a low energy and a wide gap. Each was built from chosen groups, with no dangling bond, by Wooten, Winer and Weaire's bond switching on our own rough springs, at a chosen 2.3 g/cm³, so its chemistry is assumed, and a deposited film has more defects. The learned potential PET-MAD-S 1.6 then relaxed each, with or without a brief anneal, and kept whichever of 50 or more local disturbances lowered it, and r²SCAN+rVV10 relaxed it to zero stress. This case tried 5 of them, with their atoms relaxed again in VASP.", "check_against_measurements": "This case has no verdict of its own. r²SCAN+rVV10's medians, with zero-point energy, were compared with measurements by marks that were set beforehand. Plain, melt-quenched amorphous SiO₂ passes, against silica glass. For He, Ne, H₂, O₂, Ar and N₂ the barriers to diffusion are off by 0.11 eV (14%) on average, and the permeabilities, at 200 to 1,000 °C, by a factor of 5. With Kr too, the permeabilities' activation energies are off by 0.16 eV (19%). Ar's barriers are too high, and O₂'s and N₂'s too low. SiO₂ of ordinary density that was built by bond switching is too open: its permeabilities are about 30 times too high, and their activation energies just miss their mark of 25%. A looser set of four barriers to diffusion, whose real films may differ from these cells, is off by 44%, and misses its mark of 35%. He's in amorphous ZrSiO₄ is within 1%, and water's is too low by under 10% in SiO₂ and by about a quarter in porous SiCOH, but H₂'s in hydrogenated carbon is six times too high. Against membranes that probably have pores or defects, with no mark, the activation energies of He and H₂ in SiC:H are six to eight times too high, and in the most methylated SiCOH, He's is about 20% too high and CO₂'s a third of the measured one. So a deposited film may pass a gas far more easily than these cells do.", "known_errors": "These are of the barrier to permeation in r²SCAN+rVV10, with percentages of the values' mean size. A case's cells scatter by 0.42 eV (37%) on average, as a standard deviation, so a median of five is itself rough. In cells of 22 films, nearly all of light elements, eight k-points or single points in a second code (our DFT code) each moved it by under 0.01 eV (under 1%) on average. Relaxing at the final settings moved it by 0.02 eV (1%), mostly through one cell that fell by a fifth. In the learned potential, eight copies of the cell with one molecule lowered it by 0.04 eV (3%) on average, and by up to 0.12 eV, in the 20 that converged. A harder search from another seed gave the same value, to 0.03 eV, in 24 of 28 cells, a lower one in two, a higher one in one, and no path in one. ", "film_alone": {"atoms_in_a_cell": {"Si": 42, "C": 10, "O": 64}, "density_g_per_cm3": 2.39, "median_gap_at_Γ_eV": {"r²SCAN+rVV10": 5.06, "rev-vdW-DF2": 4.44, "PBE0-D3(BJ)": 6.71, "r²SCAN": 5.12}}, "definitions": "A cell's path is the lowest that was found on which the gas can go on without end, in any one direction, through the periodic film. A window is a narrow place between two voids, and a top is a maximum of the energy along a path. The barrier to permeation is the highest top's energy minus the free gas's, and is negative where the whole path lies below that. The barrier to diffusion is that top's energy minus the cell's lowest site's, for a gas that has come to equilibrium among the sites. The gas has to stay whole, with no new covalent bond, though it may bind to a metal's ion, and H₂O, NH₃, HF and H₂ to any cation. Nothing here includes pinholes, cracks, grain boundaries, pores wider than a cell or transport after a reaction, any of which can carry far more in a real film. The potential searched the windows, dropping any hop in which the gas reacts, and it alone shows that a path joins up. DFT converged those of its tops that could be the highest, and their rivals, and then relaxed to both sides of the highest. A ring is a loop of the film's bonds at that top. The gas is followed in straight lines from the top to the minima on both sides, and may cross the smallest ring well before or after the top, which counts only if that ring is still whole. A larger ring is also named if one was found around the gas at the top. A top's lowest vibration is taken for the one along the path, and is left out. The gas's vibrations are harmonic, with the film held. One whose force constant is negative or under 0.05 eV/Å² is listed as soft, and is raised to that wherever it's used. The film's strain energy is that of its atoms as they stand, with the gas taken away, minus the relaxed film's. Two of the film's atoms count as bonded up to 0.33 Å beyond their covalent radii's sum, but not a metal to a metal, Si or Ge, nor two cations that only share an edge. A bond is listed as broken or made only if their distance also changes by more than 0.5 Å.", "cells_with_a_value": 5, "doubts": ["Some of these results are doubtful; see the notes after them."], "median_barrier_to_permeation_eV": {"r²SCAN+rVV10": 0.23, "rev-vdW-DF2": 0.42, "PBE0-D3(BJ)": 0.26, "r²SCAN": 0.47}, "methods_with_dispersion_agree_on_that": {"on_the_sign": true, "spread_eV": 0.19, "as_a_percent_of_r²SCAN+rVV10's": 83}, "median_barrier_to_diffusion_eV": {"r²SCAN+rVV10": 1.52, "rev-vdW-DF2": 1.66, "PBE0-D3(BJ)": 1.53, "r²SCAN": 1.55}, "r²SCAN+rVV10's_medians_with_the_gas's_zero-point_energy_eV": {"permeation": 0.34, "diffusion": 1.47}, "rough_permeability": {"about": "By transition-state theory at each cell's highest top alone: (kT/h) × (q_top/q_gas) × exp(−E/kT) × L²/(3V) ÷ RT. E is the barrier to permeation with no zero-point energy, L the path's repeat and V the cell's volume. q_top is the partition function of the gas's vibrations there, less the lowest, and q_gas the free ideal gas's in a unit volume, both from the bottoms of their wells. Every method takes r²SCAN+rVV10's vibrations. For a dilute gas, the flux through a film is this times the difference in pressure, divided by the thickness. It leaves out other paths and tops, tunnelling, the film's own motion and any change in the film on heating. It's therefore uncertain by a power of ten at best, and by many where the barrier is high, the film is cold or the cells differ. At 25 °C the median cell's lowest site would be half full at about 1e-3 Pa, above which the gas isn't dilute and this may not hold.", "median_log10_of_mol_per_m_s_Pa": {"25 °C": {"r²SCAN+rVV10": -20.8, "rev-vdW-DF2": -23.9, "PBE0-D3(BJ)": -21.1, "r²SCAN": -24.8}, "200 °C": {"r²SCAN+rVV10": -18.7, "rev-vdW-DF2": -20.7, "PBE0-D3(BJ)": -18.9, "r²SCAN": -21.3}, "400 °C": {"r²SCAN+rVV10": -17.6, "rev-vdW-DF2": -19.0, "PBE0-D3(BJ)": -17.7, "r²SCAN": -19.4}, "900 °C": {"r²SCAN+rVV10": -16.3, "rev-vdW-DF2": -17.1, "PBE0-D3(BJ)": -16.4, "r²SCAN": -17.3}}, "r²SCAN+rVV10's_in_each_cell": {"25 °C": [-48.8, -10.8, -20.8, -25.0, -16.5], "200 °C": [-36.9, -11.9, -18.7, -21.9, -16.1], "400 °C": [-30.8, -12.4, -17.6, -20.2, -15.8], "900 °C": [-24.6, -12.7, -16.3, -18.5, -15.4]}}, "by_cell": {"cell 1": {"search": "The potential tried 71 windows and relaxed 33 hops among 45 sites, in 25,039 force calls. The path repeats after 11.5 Å. DFT was run at 1 of its 10 tops, and at 0 of rival paths.", "highest_top": {"energy_above_the_free_gas_eV": {"r²SCAN+rVV10": 1.76, "rev-vdW-DF2": 1.86, "PBE0-D3(BJ)": 1.68, "r²SCAN": 2.05}, "r²SCAN+rVV10": {"it_is": "a converged saddle", "zero-point_energy_above_the_free_gas's_eV": 0.2, "gas's_wavenumbers_per_cm": [270, 390, 700, 860, 1000, 1380, 1600, 1630, 3380, 3470, 3570], "gas's_bonds_Å": [1.011, 1.023, 1.023], "nearest_contacts_Å": "H···O 1.70, H···O 1.76, N···Si 1.83, N···O 2.21, H···O 2.25, H···Si 2.46", "gas's_Bader_charge": 0.03, "from_its_centre_to_the_untouched_film's_nearest_atom_Å": 1.57, "film's_largest_move_Å": "O 0.89", "film's_strain_energy_eV": 2.52, "film's_bonds_changed": "none", "gas's_atoms_from_its_centre_Å": "N 0.01 -0.04 0.05; H 0.62 0.77 0.16; H 0.18 -0.52 -0.83; H -0.94 0.33 0.03", "film's_atoms_within_4_Å_of_that_centre": "Si 0.15 -1.13 1.51; O -0.24 0.37 2.20; O -0.42 -2.31 0.41; O 0.28 0.19 -2.37; O 1.17 2.20 -0.70; O 1.78 -1.21 1.69; Si 0.32 1.78 -2.06; O -2.26 -1.60 -1.45; Si -1.90 -2.57 -0.18; O -1.11 2.88 0.94; O -1.11 2.49 -1.74; O -0.56 -1.93 2.78; O 0.99 -2.24 -2.46; Si 1.31 -0.81 -3.19; O 3.10 -1.82 -0.39; Si 0.19 0.90 3.60; Si -1.82 3.28 -0.48; Si 3.29 -1.47 1.20; Si -2.85 -0.70 -2.67"}}, "barrier_to_diffusion_eV": {"r²SCAN+rVV10": 2.64, "rev-vdW-DF2": 2.67, "PBE0-D3(BJ)": 2.55, "r²SCAN": 2.69}, "the_step_across_that_top_in_r²SCAN+rVV10": {"gas's_move_Å": 4.2, "film's_largest_move_Å": 0.6, "smallest_ring_found_that_the_gas_passes_through": "Si₇CO₆", "larger_ring_found_around_the_gas_at_the_top": "Si₉C₂O₇", "top_above_the_minima_on_its_two_sides,_at_the_relaxations'_settings_eV": [0.91, 1.8]}}, "cell 2": {"search": "The potential tried 65 windows and relaxed 118 hops among 65 sites, in 63,539 force calls. The path repeats after 11.6 Å. DFT was run at 6 of its 11 tops, and at 10 of rival paths.", "highest_top": {"energy_above_the_free_gas_eV": {"r²SCAN+rVV10": -0.25, "rev-vdW-DF2": -0.21, "PBE0-D3(BJ)": -0.24, "r²SCAN": -0.07}, "r²SCAN+rVV10": {"zero-point_energy_above_the_free_gas's_eV": 0.04, "gas's_wavenumbers_per_cm": ["soft", 90, 150, 160, 250, 1000, 1630, 1650, 3450, 3570, 3590], "gas's_bonds_Å": [1.017, 1.019, 1.019], "nearest_contacts_Å": "H···O 2.45, H···O 2.54, H···O 2.64, H···O 2.71, H···O 2.92, H···O 2.95", "gas's_Bader_charge": 0.01, "from_its_centre_to_the_untouched_film's_nearest_atom_Å": 2.97, "film's_largest_move_Å": "O 0.05", "film's_strain_energy_eV": 0.02, "film's_bonds_changed": "none", "gas's_atoms_from_its_centre_Å": "N 0.06 0.00 0.02; H -0.01 -0.12 -0.99; H -0.51 -0.73 0.45; H -0.36 0.89 0.26", "film's_atoms_within_4_Å_of_that_centre": "O 1.79 1.03 -2.17; O 1.13 -0.22 2.85; O -1.22 -2.98 -0.72; O -0.95 1.38 2.85; O 0.56 -2.04 -2.54; Si -0.21 0.18 3.67; Si -0.84 -2.80 -2.30; O -0.21 0.33 -3.87; Si 3.34 1.07 -1.67; Si 1.09 1.25 -3.62"}}, "barrier_to_diffusion_eV": {"r²SCAN+rVV10": 0.51, "rev-vdW-DF2": 0.48, "PBE0-D3(BJ)": 0.51, "r²SCAN": 0.5}, "the_step_across_that_top_in_r²SCAN+rVV10": {"gas's_move_Å": 3.8, "film's_largest_move_Å": 0.3, "smallest_ring_found_that_the_gas_passes_through": "Si₁₂CO₁₁", "larger_ring_found_around_the_gas_at_the_top": "Si₁₄C₂O₁₂", "top_above_the_minima_on_its_two_sides,_at_the_relaxations'_settings_eV": [0.46, 0.53]}}, "cell 3": {"search": "The potential tried 71 windows and relaxed 49 hops among 49 sites, in 41,629 force calls. The path repeats after 11.5 Å. DFT was run at 2 of its 6 tops, and at 2 of rival paths.", "highest_top": {"energy_above_the_free_gas_eV": {"r²SCAN+rVV10": 0.23, "rev-vdW-DF2": 0.42, "PBE0-D3(BJ)": 0.26, "r²SCAN": 0.47}, "r²SCAN+rVV10": {"it_is": "a converged saddle", "zero-point_energy_above_the_free_gas's_eV": 0.1, "gas's_wavenumbers_per_cm": [150, 210, 280, 360, 420, 1140, 1640, 1650, 3510, 3620, 3640], "gas's_bonds_Å": [1.013, 1.014, 1.016], "nearest_contacts_Å": "H···O 2.22, H···O 2.26, H···O 2.28, H···O 2.31, H···O 2.41, H···O 2.70", "gas's_Bader_charge": 0.01, "from_its_centre_to_the_untouched_film's_nearest_atom_Å": 2.38, "film's_largest_move_Å": "O 0.32", "film's_strain_energy_eV": 0.22, "film's_bonds_changed": "none", "gas's_atoms_from_its_centre_Å": "N -0.05 -0.04 0.03; H -0.30 0.94 -0.05; H 0.86 -0.04 0.49; H 0.13 -0.34 -0.92", "film's_atoms_within_4_Å_of_that_centre": "O -0.83 1.19 -2.20; O 1.19 -2.28 0.70; O 0.60 1.18 2.37; O 0.16 -2.56 -1.59; Si 0.12 -3.15 -0.07; O -2.10 1.53 1.88; O 2.56 -0.58 2.10; Si 1.81 -2.01 2.12; Si -0.81 1.81 2.82; O -2.89 2.09 -0.54; Si -2.20 2.06 -2.02; O 1.36 0.10 -3.40; Si 2.00 0.66 3.00; O 0.53 -1.83 3.13; Si -0.16 0.68 -3.61; O -1.36 -3.42 0.54; O -0.64 3.79 0.27"}}, "barrier_to_diffusion_eV": {"r²SCAN+rVV10": 1.52, "rev-vdW-DF2": 1.66, "PBE0-D3(BJ)": 1.53, "r²SCAN": 1.55}, "the_step_across_that_top_in_r²SCAN+rVV10": {"gas's_move_Å": 3.7, "film's_largest_move_Å": 0.3, "smallest_ring_found_that_the_gas_passes_through": "Si₉O₉", "top_above_the_minima_on_its_two_sides,_at_the_relaxations'_settings_eV": [0.57, 1.23]}}, "cell 4": {"search": "The potential tried 71 windows and relaxed 35 hops among 42 sites, in 30,078 force calls. The path repeats after 11.5 Å. DFT was run at 1 of its 6 tops, and at 3 of rival paths.", "highest_top": {"energy_above_the_free_gas_eV": {"r²SCAN+rVV10": 0.38, "rev-vdW-DF2": 0.58, "PBE0-D3(BJ)": 0.33, "r²SCAN": 0.63}, "r²SCAN+rVV10": {"it_is": "a converged saddle", "zero-point_energy_above_the_free_gas's_eV": 0.18, "gas's_wavenumbers_per_cm": [290, 390, 550, 790, 950, 1400, 1620, 1640, 3350, 3430, 3470], "gas's_bonds_Å": [1.023, 1.025, 1.026], "nearest_contacts_Å": "N···Si 1.90, H···O 2.08, H···O 2.11, H···O 2.26, H···O 2.31, H···O 2.45", "gas's_Bader_charge": 0.04, "from_its_centre_to_the_untouched_film's_nearest_atom_Å": 1.71, "film's_largest_move_Å": "O 0.75", "film's_strain_energy_eV": 1.73, "film's_bonds_changed": "none", "gas's_atoms_from_its_centre_Å": "N -0.02 -0.06 0.02; H -0.15 0.07 -0.99; H -0.50 0.71 0.50; H 0.98 0.08 0.18", "film's_atoms_within_4_Å_of_that_centre": "Si -0.51 -1.74 0.77; O -0.78 -2.14 -0.85; O 0.94 2.21 -0.56; C -0.32 -0.47 2.63; O 0.92 -2.51 1.09; O 1.00 1.98 1.96; O -1.89 1.69 1.69; Si 1.31 0.55 2.71; O -0.69 -0.33 -2.98; Si -1.25 -1.75 -2.32; Si 0.80 3.11 0.80; O 2.76 -0.10 2.18; Si 1.79 2.34 -1.93; O -1.76 -2.75 1.32; Si -1.88 0.60 2.94; O 2.69 1.03 -2.39; O -2.84 -1.49 -2.32"}}, "barrier_to_diffusion_eV": {"r²SCAN+rVV10": 1.72, "rev-vdW-DF2": 1.85, "PBE0-D3(BJ)": 1.66, "r²SCAN": 1.76}, "the_step_across_that_top_in_r²SCAN+rVV10": {"gas's_move_Å": 3.7, "film's_largest_move_Å": 0.5, "smallest_ring_found_that_the_gas_passes_through": "Si₉C₂O₇", "top_above_the_minima_on_its_two_sides,_at_the_relaxations'_settings_eV": [1.09, 0.58]}}, "cell 5": {"search": "The potential tried 73 windows and relaxed 57 hops among 61 sites, in 40,100 force calls. The path repeats after 11.7 Å. DFT was run at 2 of its 6 tops, and at 8 of rival paths.", "highest_top": {"energy_above_the_free_gas_eV": {"r²SCAN+rVV10": -0.04, "rev-vdW-DF2": 0.0, "PBE0-D3(BJ)": 0.01, "r²SCAN": 0.2}, "r²SCAN+rVV10": {"it_is": "a converged saddle", "zero-point_energy_above_the_free_gas's_eV": 0.11, "gas's_wavenumbers_per_cm": [160, 190, 320, 470, 570, 1180, 1640, 1650, 3450, 3560, 3580], "gas's_bonds_Å": [1.017, 1.018, 1.021], "nearest_contacts_Å": "H···O 2.17, H···O 2.18, H···O 2.41, H···O 2.55, N···Si 2.55, H···O 2.56", "gas's_Bader_charge": 0.06, "from_its_centre_to_the_untouched_film's_nearest_atom_Å": 2.39, "film's_largest_move_Å": "O 0.40", "film's_strain_energy_eV": 0.6, "film's_bonds_changed": "none", "gas's_atoms_from_its_centre_Å": "N 0.06 0.00 -0.02; H 0.02 -0.30 0.95; H -0.42 0.90 -0.07; H -0.50 -0.65 -0.57", "film's_atoms_within_4_Å_of_that_centre": "Si 2.56 -0.03 -0.53; O -0.49 1.39 -2.19; O 2.21 -1.43 0.24; O 2.36 1.34 0.34; O 2.20 -0.01 -2.11; O 1.16 -0.92 2.70; O -2.17 -0.56 -2.31; O -1.12 -2.02 2.44; Si 2.44 -1.46 1.85; O 1.21 3.14 -0.96; O -2.58 -2.37 0.23; Si 0.57 2.59 -2.38; Si -1.58 0.69 -3.16; Si 2.62 2.86 -0.16; Si 0.03 -1.76 3.52"}}, "barrier_to_diffusion_eV": {"r²SCAN+rVV10": 1.07, "rev-vdW-DF2": 1.07, "PBE0-D3(BJ)": 1.08, "r²SCAN": 1.07}, "the_step_across_that_top_in_r²SCAN+rVV10": {"gas's_move_Å": 3.2, "film's_largest_move_Å": 0.4, "smallest_ring_found_that_the_gas_passes_through": "Si₉O₉", "top_above_the_minima_on_its_two_sides,_at_the_relaxations'_settings_eV": [0.4, 0.08]}}}, "notes_on_the_results": {"doubts": ["The gas broke up or bonded to the film in 16 of the learned potential's 768 relaxations to a site. Those runs are left out. Many starts force it into tight places, so that share isn't a likelihood. Such a reaction could hold it more tightly, or carry it through in another form. A path also has to go round any hop in which it reacts, which can make the barrier far higher.", "The search in cell 2 stopped at its limit, so a lower path is more likely to have been missed there."]}, "run_times": ["r²SCAN+rVV10 relaxation and vibrations of the free gas, in VASP (4 atoms): 650 s on 16 vCPUs (Intel Xeon).", "single points in r²SCAN+rVV10, then rev-vdW-DF2, then r²SCAN, then PBE0-D3(BJ), in VASP, 16 runs (4 to 120 atoms): 165 to 1,867 s each on 16 vCPUs (AMD EPYC, Intel Xeon).", "r²SCAN+rVV10 relaxation of the film alone, in VASP, 9 runs (116 atoms): 166 to 772 s each on 16 vCPUs (AMD EPYC, Intel Xeon).", "the search for sites and paths with the learned potential PET-MAD-S 1.6, 5 runs (120 atoms): 2,999 to 8,757 s each on 16 vCPUs (AMD EPYC, Intel Xeon).", "r²SCAN+rVV10 relaxation of the gas at a site, in VASP, 17 runs (120 atoms): 149 to 625 s each on 16 vCPUs (AMD EPYC, Intel Xeon).", "r²SCAN+rVV10 search for the saddle at a top, in VASP, 35 runs (120 atoms): 365 to 2,809 s each on 16 vCPUs (AMD EPYC, Intel Xeon).", "r²SCAN+rVV10 relaxations from both sides of the highest top, in VASP, 5 runs (120 atoms): 1,187 to 2,228 s each on 16 vCPUs (AMD EPYC, Intel Xeon).", "single points in r²SCAN+rVV10, in VASP, 10 runs (116 atoms): 228 to 377 s each on 16 vCPUs (AMD EPYC, Intel Xeon).", "r²SCAN+rVV10 vibrations of the gas in the held film, in VASP, 10 runs (120 atoms): 970 to 2,066 s each on 16 vCPUs (AMD EPYC, Intel Xeon)."]}